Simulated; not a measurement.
{"material": "amorphous SiO₂/largely crystalline HfO₂ with an oxide layer of 75% Ge and 25% Ta", "family": "dipole layers between amorphous silica and largely crystalline hafnia", "design": {"dopant": "Ta", "codopant": "Ge", "share": 75}, "added_cations_1e14_per_cm2": {"Ge": 5.44, "Ta": 1.81}, "method": "Learned potentials made this structure. NEP89 quenched the two films, and PET-MAD relaxed them, and then, with every mass set to 25 u, melted the middle of the stack at 5000 K, held it at 3200 K for 4.5 ps, cooled it to 1400 K in 9 ps and then to 100 K, and relaxed it. r²SCAN at 500 eV (PAW, Γ point, dipole correction) then relaxed it for up to 12 steps, towards 0.12 eV/Å. Atoms tagged 0 stayed where the potentials put them, and those tagged 2 moved as one body. The undoped stacks' and crystalline oxides' values were calculated beforehand in the DFT code, with the same PAW files. A threshold shift is the vacuum step of a blank, which is the same stack with a layer of HfO₂, less this stack's.", "check_against_measurements": "This method missed its check: for six elements, differences between mean shifts were 0.32 V off, where 0.25 was allowed and predicting no change gives 0.44. That supports a large change's direction, and not its size. The other quantities are unchecked. No measured shift was compared for Ge.", "limits": "There is no silicon channel, gate metal or fixed charge, and the layer was put at the interface by hand. The potentials have no explicit long-range electrostatics. PET-MAD's energies favour large dipoles more than r²SCAN's do, so it probably exaggerates differences between layers. The slab's free faces can set its gap. The melt's height is fixed by an assumed volume for each oxide, which the added thickness mostly repeats.", "note": "This is one small glass. Its step scatters from glass to glass by 0.6 to 1.2 V, depending on the layer, so only the mean of many is a prediction. A state's shares are as the DFT code divides it among the atoms, and another division would give other shares.", "zero_of_the_shifts": "The blank only adds HfO₂ to HfO₂, which should shift nothing, yet its vacuum step lies 0.26 ± 0.05 V from that of the stack with no layer, for an unknown cause. So the zero of these shifts is unsure by about that much, and those from the blank were mostly more negative than the measured ones. This layer's mean shift is negative from the blank and positive from the stack with no layer, so the calculation doesn't show which way it moves a threshold.", "threshold_shift_of_all_cells_V": {"mean": -0.209, "standard_error": 0.072, "cells": 126, "mean_from_the_stack_with_no_layer": 0.06}, "r2SCAN": {"vacuum_step_hafnia_less_silica_eV": -1.113, "slab_gap_eV": 3.56, "highest_filled_state_shares": {"O": 0.96, "Si": 0.0, "Hf": 0.04, "Ge": 0.0, "Ta": 0.0}, "lowest_empty_state_shares": {"O": 0.43, "Si": 0.01, "Hf": 0.14, "Ge": 0.11, "Ta": 0.31}, "threshold_shift_V": -0.563, "largest_force_left_eV_per_angstrom": 0.093, "dopants": {"Ge": {"effective_coordination_number": 4.26, "oxygen_bond_angstrom": 1.775, "share_of_its_oxygens_on_Si": 0.32, "share_of_its_oxygens_on_Hf": 0.5}, "Ta": {"effective_coordination_number": 5.07, "oxygen_bond_angstrom": 1.937, "share_of_its_oxygens_on_Si": 0.3, "share_of_its_oxygens_on_Hf": 0.5}}, "Si_O_Si_bridges": 43, "oxygens_on_one_Si": 10, "O_O_bonds": 0}, "structure_from_the_learned_potentials": {"cell_angstrom": [10.5, 10.5, 29.0], "elements": "O O O O Si O O Si Si Si O O Si O O O O Si Si O O O O O Si Si O Si O O O O O Si Si Si O Si Si Si Si O O O O O O Si O O O O O O O O O O Si Si Si O O Si O O Si O O O Si O O O Hf O O Hf O O O Hf O O Hf O Hf Hf O O O O Hf Hf Hf O O O Hf Hf O O O O O O O Hf Hf Hf Hf O O Hf Hf O O O O Hf O O Hf Hf O Hf O Hf O O O Hf O O O O O O Hf O O O O O O O O Ge O O O Ge O O Ta Ge O Ge O O O Ge O O Ta O Ge O O", "tags": "0100101111100111011011101001101010000000011100100110101000010000011011102121121212222122211211122112222222111111122211111211211212121212222212111111111111111111111111111", "positions_angstrom": [[6.782, 2.084, 7.303], [10.347, 7.237, 9.865], [2.41, 1.189, 8.101], [6.141, 0.869, 5.064], [5.929, 4.653, 13.711], [6.708, 7.78, 6.332], [5.708, 5.172, 12.204], [10.489, 0.791, 11.238], [10.353, 5.592, 9.555], [6.59, 8.54, 11.72], [2.172, 3.743, 12.47], [4.824, 8.987, 5.185], [7.979, 6.825, 6.75], [5.427, 1.84, 12.079], [5.052, 5.918, 9.686], [0.968, 4.818, 10.42], [10.348, 5.186, 7.986], [2.441, 0.473, 9.564], [8.697, 7.192, 9.675], [9.706, 1.882, 7.706], [1.341, 1.273, 10.494], [1.293, 5.936, 14.454], [8.727, 5.539, 9.94], [5.014, 4.557, 7.501], [5.317, 0.805, 10.854], [10.426, 5.354, 6.37], [1.465, 5.712, 5.918], [9.074, 1.019, 13.829], [2.105, 9.428, 9.161], [2.702, 5.34, 8.196], [7.432, 0.828, 13.765], [10.083, 3.88, 5.814], [9.828, 1.598, 12.504], [9.359, 0.531, 8.54], [7.016, 2.098, 5.691], [4.957, 0.007, 5.792], [5.346, 5.989, 5.242], [6.513, 0.741, 8.161], [1.21, 9.049, 7.824], [5.143, 7.518, 5.852], [9.977, 2.309, 6.16], [7.74, 7.976, 10.701], [0.335, 9.811, 11.787], [4.882, 3.493, 14.137], [9.336, 6.486, 5.875], [7.905, 10.429, 8.179], [3.79, 0.51, 10.433], [2.366, 6.455, 7.069], [0.948, 1.643, 5.825], [6.142, 9.979, 11.192], [6.045, 1.389, 9.549], [7.331, 5.355, 6.939], [10.217, 7.71, 13.082], [8.602, 1.874, 5.351], [3.496, 3.878, 9.996], [1.222, 7.476, 7.614], [6.362, 3.542, 5.29], [3.753, 7.246, 6.715], [2.174, 0.802, 6.505], [4.803, 6.163, 11.283], [5.979, 4.816, 6.22], [10.334, 9.829, 8.099], [5.356, 10.391, 7.39], [4.13, 4.898, 8.817], [1.809, 9.721, 6.476], [8.687, 5.915, 14.931], [2.434, 4.553, 11.079], [3.577, 0.885, 5.684], [9.331, 0.805, 10.122], [3.208, 5.93, 11.535], [0.308, 9.213, 13.276], [8.545, 7.534, 8.07], [7.664, 5.508, 22.11], [2.467, 1.674, 20.263], [2.412, 6.627, 22.406], [6.276, 9.451, 19.92], [0.828, 9.345, 18.118], [9.414, 1.375, 22.408], [1.982, 3.373, 15.344], [7.662, 8.034, 21.918], [2.84, 0.075, 16.431], [4.162, 4.043, 23.506], [4.154, 2.787, 21.923], [5.912, 8.0, 23.869], [2.412, 1.378, 22.408], [8.294, 6.559, 17.991], [5.914, 6.626, 22.401], [4.161, 9.292, 23.504], [2.415, 5.193, 23.936], [2.895, 5.043, 17.867], [8.454, 4.466, 19.476], [0.659, 8.033, 21.92], [4.306, 2.406, 19.719], [9.686, 2.718, 19.349], [1.626, 3.668, 17.303], [5.915, 5.191, 23.93], [0.66, 2.784, 21.925], [4.158, 0.275, 18.785], [6.41, 9.628, 14.891], [5.913, 1.376, 22.406], [9.413, 2.748, 23.878], [2.41, 8.0, 23.876], [5.912, 10.44, 23.933], [2.413, 10.442, 23.934], [4.162, 0.261, 22.114], [7.662, 2.784, 21.922], [5.809, 6.909, 20.232], [7.395, 0.449, 18.99], [6.765, 3.986, 18.372], [1.003, 8.061, 19.889], [4.331, 9.009, 19.984], [8.077, 2.283, 18.25], [5.241, 7.652, 11.636], [0.662, 9.289, 23.505], [7.663, 9.288, 23.503], [9.413, 10.438, 23.934], [4.082, 7.938, 18.429], [10.205, 4.254, 16.544], [6.005, 1.522, 20.264], [4.679, 1.06, 16.864], [9.207, 1.109, 20.291], [7.663, 0.259, 22.116], [4.143, 6.023, 18.977], [7.596, 7.871, 19.778], [9.412, 7.997, 23.872], [2.039, 0.551, 18.584], [2.47, 6.783, 20.253], [7.664, 4.042, 23.503], [0.568, 1.933, 18.119], [9.412, 5.191, 23.932], [5.266, 0.995, 14.896], [0.663, 4.04, 23.509], [0.412, 4.431, 19.02], [5.911, 2.751, 23.874], [6.421, 0.067, 17.11], [0.663, 0.257, 22.115], [0.665, 5.506, 22.116], [2.411, 2.751, 23.88], [9.414, 6.625, 22.403], [4.154, 8.036, 21.92], [8.559, 9.342, 18.929], [4.162, 5.51, 22.115], [3.07, 2.267, 17.819], [2.297, 9.56, 20.116], [0.555, 6.826, 18.202], [10.105, 7.928, 15.767], [5.115, 4.282, 19.645], [0.83, 8.031, 16.952], [9.235, 1.964, 15.134], [5.509, 2.556, 17.834], [7.03, 8.672, 13.264], [9.67, 5.7, 18.834], [7.264, 3.594, 13.795], [5.799, 5.8, 17.604], [8.992, 3.833, 15.238], [5.99, 2.108, 13.704], [4.561, 8.969, 14.836], [10.214, 6.703, 14.488], [2.377, 7.83, 16.211], [10.133, 4.105, 13.722], [9.542, 6.924, 20.231], [2.917, 9.216, 15.288], [7.497, 4.296, 16.468], [1.782, 9.343, 13.954], [7.07, 6.343, 16.275], [6.016, 5.885, 14.746], [1.392, 4.218, 13.964], [7.076, 8.16, 16.076], [9.727, 10.084, 14.15]]}, "structure_after_r2SCAN": {"cell_angstrom": [10.5, 10.5, 29.0], "elements": "O O O O Si O O Si Si Si O O Si O O O O Si Si O O O O O Si Si O Si O O O O O Si Si Si O Si Si Si Si O O O O O O Si O O O O O O O O O O Si Si Si O O Si O O Si O O O Si O O O Hf O O Hf O O O Hf O O Hf O Hf Hf O O O O Hf Hf Hf O O O Hf Hf O O O O O O O Hf Hf Hf Hf O O Hf Hf O O O O Hf O O Hf Hf O Hf O Hf O O O Hf O O O O O O Hf O O O O O O O O Ge O O O Ge O O Ta Ge O Ge O O O Ge O O Ta O Ge O O", "tags": "0100101111100111011011101001101010000000011100100110101000010000011011102121121212222122211211122112222222111111122211111211211212121212222212111111111111111111111111111", "positions_angstrom": [[6.782, 2.084, 7.303], [10.359, 7.191, 9.869], [2.41, 1.189, 8.101], [6.141, 0.869, 5.064], [5.998, 4.465, 13.644], [6.708, 7.78, 6.332], [5.686, 4.999, 12.155], [10.549, 0.669, 11.212], [10.361, 5.55, 9.562], [6.623, 8.432, 11.724], [2.263, 3.589, 12.387], [4.824, 8.987, 5.185], [7.979, 6.825, 6.75], [5.434, 1.734, 12.074], [5.046, 5.903, 9.692], [0.97, 4.758, 10.419], [10.348, 5.186, 7.986], [2.476, 0.437, 9.545], [8.715, 7.145, 9.657], [9.706, 1.882, 7.706], [1.397, 1.21, 10.51], [1.375, 5.71, 14.384], [8.734, 5.499, 9.927], [5.014, 4.557, 7.501], [5.347, 0.707, 10.852], [10.426, 5.354, 6.37], [1.465, 5.712, 5.918], [9.148, 0.79, 13.786], [2.128, 9.401, 9.142], [2.702, 5.34, 8.196], [7.512, 0.634, 13.693], [10.083, 3.88, 5.814], [9.926, 1.426, 12.512], [9.359, 0.531, 8.54], [7.016, 2.098, 5.691], [4.957, 0.007, 5.792], [5.346, 5.989, 5.242], [6.513, 0.741, 8.161], [1.21, 9.049, 7.824], [5.143, 7.518, 5.852], [9.977, 2.309, 6.16], [7.747, 7.93, 10.658], [0.387, 9.662, 11.691], [4.978, 3.316, 14.146], [9.336, 6.486, 5.875], [7.905, 10.429, 8.179], [3.834, 0.435, 10.386], [2.366, 6.455, 7.069], [0.948, 1.643, 5.825], [6.127, 9.873, 11.243], [6.097, 1.327, 9.581], [7.331, 5.355, 6.939], [10.344, 7.502, 12.968], [8.602, 1.874, 5.351], [3.508, 3.834, 9.946], [1.222, 7.476, 7.614], [6.362, 3.542, 5.29], [3.753, 7.246, 6.715], [2.174, 0.802, 6.505], [4.809, 6.069, 11.3], [5.979, 4.816, 6.22], [10.334, 9.829, 8.099], [5.356, 10.391, 7.39], [4.13, 4.898, 8.817], [1.809, 9.721, 6.476], [8.807, 5.671, 14.823], [2.45, 4.479, 11.043], [3.577, 0.885, 5.684], [9.374, 0.776, 10.122], [3.208, 5.855, 11.531], [0.395, 9.018, 13.165], [8.545, 7.534, 8.07], [7.862, 5.115, 21.969], [2.65, 1.309, 20.15], [2.61, 6.234, 22.266], [6.459, 9.106, 19.795], [0.956, 9.031, 18.034], [9.612, 0.983, 22.267], [2.093, 3.113, 15.241], [7.86, 7.642, 21.777], [2.917, -0.184, 16.345], [4.36, 3.651, 23.366], [4.352, 2.394, 21.783], [6.11, 7.607, 23.729], [2.61, 0.986, 22.267], [8.47, 6.261, 17.841], [6.112, 6.233, 22.261], [4.36, 8.9, 23.364], [2.613, 4.8, 23.796], [3.073, 4.733, 17.701], [8.615, 4.161, 19.319], [0.857, 7.641, 21.78], [4.479, 2.064, 19.608], [9.833, 2.399, 19.234], [1.78, 3.362, 17.213], [6.114, 4.799, 23.789], [0.858, 2.392, 21.785], [4.311, -0.052, 18.659], [6.519, 9.422, 14.862], [6.111, 0.983, 22.266], [9.611, 2.356, 23.737], [2.608, 7.608, 23.735], [6.11, 10.047, 23.792], [2.612, 10.049, 23.793], [4.36, -0.132, 21.974], [7.86, 2.391, 21.782], [6.019, 6.531, 20.09], [7.581, 0.107, 18.866], [6.912, 3.674, 18.239], [1.2, 7.684, 19.758], [4.503, 8.696, 19.866], [8.223, 1.968, 18.137], [5.279, 7.534, 11.694], [0.86, 8.896, 23.364], [7.861, 8.896, 23.362], [9.611, 10.046, 23.794], [4.265, 7.618, 18.319], [10.33, 3.99, 16.466], [6.18, 1.168, 20.124], [4.787, 0.778, 16.774], [9.388, 0.749, 20.132], [7.861, -0.134, 21.975], [4.31, 5.692, 18.842], [7.77, 7.525, 19.646], [9.61, 7.604, 23.732], [2.174, 0.22, 18.476], [2.655, 6.4, 20.11], [7.862, 3.649, 23.362], [0.725, 1.623, 18.014], [9.61, 4.798, 23.791], [5.349, 0.782, 14.814], [0.861, 3.648, 23.368], [0.588, 4.109, 18.922], [6.11, 2.359, 23.734], [6.564, -0.202, 16.969], [0.861, -0.135, 21.974], [0.863, 5.113, 21.975], [2.609, 2.358, 23.739], [9.613, 6.232, 22.262], [4.352, 7.643, 21.78], [8.715, 8.99, 18.758], [4.36, 5.117, 21.974], [3.218, 1.966, 17.734], [2.471, 9.195, 19.993], [0.72, 6.495, 18.034], [10.188, 7.707, 15.664], [5.264, 3.951, 19.519], [0.932, 7.762, 16.831], [9.306, 1.718, 15.1], [5.659, 2.25, 17.708], [7.158, 8.489, 13.234], [9.841, 5.376, 18.675], [7.34, 3.399, 13.686], [5.948, 5.504, 17.489], [9.113, 3.594, 15.15], [6.075, 1.933, 13.67], [4.664, 8.78, 14.772], [10.309, 6.496, 14.376], [2.474, 7.582, 16.068], [10.25, 3.852, 13.637], [9.732, 6.57, 20.09], [3.0, 8.988, 15.173], [7.612, 4.031, 16.346], [1.874, 9.167, 13.833], [7.21, 6.105, 16.18], [6.138, 5.702, 14.656], [1.496, 3.999, 13.897], [7.162, 7.917, 16.024], [9.797, 9.846, 14.065]]}, "run_times": ["melt and quench of 2 cells with the learned potential PET-MAD, 64 runs (169 atoms): 2,138 to 6,758 s each on 4 vCPUs (AMD EPYC, Intel Xeon).", "r²SCAN relaxation, 127 runs (169 atoms): 109 to 902 s each on 16 vCPUs (AMD EPYC, Intel Xeon).", "HSE06 single point, 4 runs (169 atoms): 449 to 876 s each on 16 vCPUs (AMD EPYC, Intel Xeon)."]}